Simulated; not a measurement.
{"formula": "Cs5Nb2S4Cl9", "space_group": "Immm", "property": "point defect", "of": {"defect": "Cs vacancy", "site": ["Cs", "2a", 0, 0, 0]}, "method": {"name": "HSE06 supercell at one k-point, with the atoms held where r²SCAN+rVV10 left them after a search in PBEsol, and corrected for its size", "program": "VASP 6.6.1, with our DFT code for the band gap and the permittivities, and pydefect 0.10.1 for the correction", "known_error": "This sort of defect wasn't checked systematically, but donors' levels deeper than 0.1 eV were 0.3 eV from measured ones on average, and anion vacancies' 0.5 eV; it binds localised holes less deeply than our study in r²SCAN, by up to 2 eV in the widest gaps."}, "notes": ["Charges from +3 to −1 were calculated, in a supercell of 60 atoms whose images lie 10.3 Å apart. There, at one mean-value k-point, away from Γ, VASP relaxed twelve defect structures with PBEsol, and then, with r²SCAN+rVV10, the best at each charge that the defect held. A relaxation stops, often at its first step in the second functional, once it is predicted to gain under 4 meV more in the first or 8 meV in the second, and that gain is counted. One that runs out of steps may have up to 50 meV left. The size correction (after Kumagai and Oba) uses a static permittivity of 5.6 to 6.2 by axis. Of two sites it is on the one that is lowest at a charge of +1, by 0.19 eV in PBEsol. Its other charges were started only there, and on another site its levels may differ.", "The remaining notes are on the crystal's structure and ground state.", "The gap in r²SCAN+rVV10 is typically 20 to 30% too narrow, by our tests."], "caution": "Some of these results are doubtful; see the notes after them.", "structure": {"cell": {"a": 7.167, "b": 10.336, "c": 16.25}, "sites": [["Cs", "2a", 0, 0, 0], ["Cs", "8l", 0, 0.2798, 0.3369], ["Nb", "4j", 0.5, 0, 0.4106], ["S", "8n", 0.2475, 0.4029, 0], ["Cl", "2b", 0, 0.5, 0.5], ["Cl", "8l", 0, 0.254, 0.1295], ["Cl", "8m", 0.2596, 0, 0.2962]], "relaxed_in": "r²SCAN+rVV10", "starting_structure": "a calculated one from the Materials Project"}, "values": {"host_band_gap_eV": 2.69, "stable_charges": [0, -1], "further_charges_may_be_stable": true, "transition_levels": [{"charges": "0/-1", "above_valence_band_eV": 0.61, "below_conduction_band_eV": 2.07}]}, "ground_state": {"method": "r²SCAN+rVV10", "program": "our DFT code", "energy_above_hull_meV_per_atom": 0, "magnetic_order": "none"}, "notes_on_the_results": {"notes": ["VASP then ran HSE06 on two of the defect's structures and on the perfect cell, with the atoms held. Those are the states that were stable in r²SCAN or might become so, and the hybrid hasn't tested any other charge. The valence-band top is the perfect cell's highest level, moved by r²SCAN's step from its k-point to the true top, and the gap of 2.7 eV is HSE06's by our DFT code.", "As the Fermi level rises through the gap, the defect's charge goes from 0 to −1. (0/−1) lies 0.61 eV above the valence-band top and 2.07 eV below the conduction-band bottom. No positive state was found to be stable in the gap (but no starting structure put a second hole into the first one's distortion).", "Counting from the valence-band top, the study from r²SCAN+rVV10's energies, in the same gap, has (0/−1) at 0.96 eV. That study's energy at a charge of 0 isn't plain r²SCAN's, whose self-interaction tends to spread a carrier. The trapped hole's energy is taken from its orbital, as calculated in the same structure without that carrier.", "At a charge of 0, with one unpaired electron and 87% of the atoms' spin on two Nb, its 6 nearest Cl (at first 3.36 to 3.58 Å away) move by up to 0.4 Å outwards. At a charge of −1, its 6 nearest Cl (at first 3.36 to 3.58 Å away) move by up to 0.4 Å outwards.", "With self-interaction taken out, the study in r²SCAN traps a hole 0.96 eV from the valence-band top, at a charge of 0. Methods can differ by half an eV or more on such a carrier, even on one structure.", "HSE06 often makes so wide a gap too narrow, by a few tenths of an eV or, in the widest, by over 2 eV, so levels may lie further from one edge or both than is given, and one just inside the true gap may be missed."]}, "run_times": {"this_property": ["Our DFT code, r²SCAN single point, 2 runs (20 atoms): 14 s (24 k-points) and 35 s (72 k-points) on 4 vCPUs (AMD EPYC).", "Our DFT code, r²SCAN single point with band energies, 2 runs (20 atoms, 24 k-points): 12 s (bands at 24 k-points) and 25 s (bands at 35 k-points) on 16 vCPUs (AMD EPYC).", "Our DFT code, HSE06 single point (20 atoms, 32 k-points): 1.7 min on 32 vCPUs (Intel Xeon).", "Our DFT code, r²SCAN single point with band energies (20 atoms, 45 k-points, bands at 4 k-points): 16 s on 4 vCPUs (AMD EPYC).", "Our DFT code, r²SCAN DFPT Γ-point phonons, permittivity and Born charges with their ground state (20 atoms, 24 k-points, further k-points of its own for the field's response): 68 s on 16 vCPUs (AMD EPYC).", "pydefect, finite-size charge corrections, 25 runs: 2 to 5 s each on 4 vCPUs (AMD EPYC), summing to 80 s.", "Its runs, timed or not, include those on the perfect crystal, and the semilocal search for the defect's structures."]}}